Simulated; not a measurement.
{"formula": "MnB4O7", "space_group": "Cmcm", "property": "Raman spectrum", "method": {"name": "harmonic modes at Γ, from force constants by displacements in r²SCAN+U, and Raman tensors by perturbation theory in PBEsol, with Placzek's formula for a powder's areas at 532 nm and 300 K, off resonance", "program": "The DFT code, with our own scripts for the modes, their symmetries and their areas", "known_error": "In our tests on 11 magnets with a gap, ten of them with a U, half of 62 measured Raman lines were met within 1.2%, and nine in ten within 3.8%."}, "notes": ["Strongest means of largest area. Widths aren't calculated, and a narrow line may stand taller.", "At third order the DFT code takes a magnet only in a GGA without a U, whose gap is usually far too narrow, and the response may then be several times too large. So the lines' areas, the permittivity and any longitudinal frequency are unsettled, and nothing that rests on them counts as a value.", "Only a few kinds of bond are examined in naming a mode's motion, so it may also stretch others.", "The magnetic order has less symmetry than the atoms, and the modes are averaged over its domains, so any splitting that it causes is left out.", "Scattering by magnons is left out.", "The remaining notes are on the crystal's structure and ground state.", "A real form can lie above another if it is made at high pressure or temperature. DFT can also misrank two forms, as r²SCAN puts rutile above anatase, and hcp Co above bcc.", "In our tests on oxides of divalent Mn or Ni, the gap in r²SCAN with a U was mostly too narrow, by up to 1.8 eV.", "r²SCAN+U can choose the wrong magnetic order, or give one to a crystal that really has none."], "caution": "Some of these results are doubtful; see the notes after them.", "values": {"lines_allowed_by_symmetry": 36, "strongest_line_cm-1": null, "strongest_line_percent_of_area": null, "strongest_line_efficiency_1e-9_per_cm_per_sr": null, "total_efficiency_1e-9_per_cm_per_sr": null, "lines": [{"frequency_cm-1": 165, "symmetry": "B1g", "area_percent_of_strongest": null, "kinetic_energy_and_motion": "Mn 73%, O 22%"}, {"frequency_cm-1": 172, "symmetry": "B3g", "area_percent_of_strongest": null, "kinetic_energy_and_motion": "Mn 85%"}, {"frequency_cm-1": 184, "symmetry": "Ag", "area_percent_of_strongest": null, "kinetic_energy_and_motion": "Mn 97%"}, {"frequency_cm-1": 214, "symmetry": "B2g", "area_percent_of_strongest": null, "kinetic_energy_and_motion": "O 84%, B 16%"}, {"frequency_cm-1": 261, "symmetry": "B1g", "area_percent_of_strongest": null, "kinetic_energy_and_motion": "O 73%, Mn 21%"}, {"frequency_cm-1": 307, "symmetry": "B3g", "area_percent_of_strongest": null, "kinetic_energy_and_motion": "O 89%"}, {"frequency_cm-1": 317, "symmetry": "Ag", "area_percent_of_strongest": null, "kinetic_energy_and_motion": "O 77%, B 22%"}, {"frequency_cm-1": 367, "symmetry": "B1g", "area_percent_of_strongest": null, "kinetic_energy_and_motion": "O 63%, B 33%"}, {"frequency_cm-1": 388, "symmetry": "B2g", "area_percent_of_strongest": null, "kinetic_energy_and_motion": "O 64%, B 36%"}, {"frequency_cm-1": 438, "symmetry": "B3g", "area_percent_of_strongest": null, "kinetic_energy_and_motion": "O 80%"}, {"frequency_cm-1": 442, "symmetry": "B3g", "area_percent_of_strongest": null, "kinetic_energy_and_motion": "O 95%"}, {"frequency_cm-1": 462, "symmetry": "Ag", "area_percent_of_strongest": null, "kinetic_energy_and_motion": "O 77%, B 23%"}, {"frequency_cm-1": 467, "symmetry": "B1g", "area_percent_of_strongest": null, "kinetic_energy_and_motion": "O 73%, B 26%"}, {"frequency_cm-1": 498, "symmetry": "B2g", "area_percent_of_strongest": null, "kinetic_energy_and_motion": "O 80%, B 20%"}, {"frequency_cm-1": 541, "symmetry": "B2g", "area_percent_of_strongest": null, "kinetic_energy_and_motion": "O 64%, B 36%"}, {"frequency_cm-1": 547, "symmetry": "Ag", "area_percent_of_strongest": null, "kinetic_energy_and_motion": "O 96%"}, {"frequency_cm-1": 556, "symmetry": "B1g", "area_percent_of_strongest": null, "kinetic_energy_and_motion": "B 65%, O 34%; stretches B–O"}, {"frequency_cm-1": 617, "symmetry": "Ag", "area_percent_of_strongest": null, "kinetic_energy_and_motion": "O 85%"}, {"frequency_cm-1": 625, "symmetry": "B1g", "area_percent_of_strongest": null, "kinetic_energy_and_motion": "O 80%, B 20%"}, {"frequency_cm-1": 640, "symmetry": "B3g", "area_percent_of_strongest": null, "kinetic_energy_and_motion": "B 65%, O 35%"}, {"frequency_cm-1": 650, "symmetry": "B2g", "area_percent_of_strongest": null, "kinetic_energy_and_motion": "O 51%, B 49%; stretches B–O"}, {"frequency_cm-1": 705, "symmetry": "Ag", "area_percent_of_strongest": null, "kinetic_energy_and_motion": "B 51%, O 49%"}, {"frequency_cm-1": 730, "symmetry": "B1g", "area_percent_of_strongest": null, "kinetic_energy_and_motion": "O 87%"}, {"frequency_cm-1": 748, "symmetry": "B3g", "area_percent_of_strongest": null, "kinetic_energy_and_motion": "O 97%"}, {"frequency_cm-1": 773, "symmetry": "Ag", "area_percent_of_strongest": null, "kinetic_energy_and_motion": "O 85%, B 15%; stretches B–O"}, {"frequency_cm-1": 886, "symmetry": "B1g", "area_percent_of_strongest": null, "kinetic_energy_and_motion": "O 70%, B 30%; stretches B–O"}, {"frequency_cm-1": 905, "symmetry": "Ag", "area_percent_of_strongest": null, "kinetic_energy_and_motion": "O 63%, B 36%"}, {"frequency_cm-1": 933, "symmetry": "B3g", "area_percent_of_strongest": null, "kinetic_energy_and_motion": "O 60%, B 40%; stretches B–O"}, {"frequency_cm-1": 978, "symmetry": "B1g", "area_percent_of_strongest": null, "kinetic_energy_and_motion": "B 56%, O 44%; stretches B–O"}, {"frequency_cm-1": 1028, "symmetry": "B1g", "area_percent_of_strongest": null, "kinetic_energy_and_motion": "B 74%, O 25%; stretches B–O"}, {"frequency_cm-1": 1039, "symmetry": "B2g", "area_percent_of_strongest": null, "kinetic_energy_and_motion": "B 55%, O 45%; stretches B–O"}, {"frequency_cm-1": 1064, "symmetry": "Ag", "area_percent_of_strongest": null, "kinetic_energy_and_motion": "B 79%, O 21%; stretches B–O"}, {"frequency_cm-1": 1151, "symmetry": "B2g", "area_percent_of_strongest": null, "kinetic_energy_and_motion": "B 90%; stretches B–O"}, {"frequency_cm-1": 1178, "symmetry": "B1g", "area_percent_of_strongest": null, "kinetic_energy_and_motion": "B 71%, O 29%; stretches B–O"}, {"frequency_cm-1": 1182, "symmetry": "Ag", "area_percent_of_strongest": null, "kinetic_energy_and_motion": "B 54%, O 46%; stretches B–O"}, {"frequency_cm-1": 1190, "symmetry": "B3g", "area_percent_of_strongest": null, "kinetic_energy_and_motion": "B 65%, O 34%; stretches B–O"}], "optical_modes_by_where_symmetry_allows_them": {"Raman": "10Ag + 11B1g + 7B2g + 8B3g", "infrared": "8B1u + 10B2u + 9B3u", "neither Raman nor infrared": "6Au"}, "mean_electronic_permittivity_in_PBEsol": null}, "structure": {"cell": {"a": 10.888, "b": 6.65, "c": 5.191}, "sites": [["Mn", "4c", 0, 0.2223, 0.25], ["B", "8e", 0.293, 0, 0], ["B", "8g", 0.1194, 0.7966, 0.25], ["O", "4c", 0, 0.9015, 0.25], ["O", "8g", 0.2156, 0.9737, 0.25], ["O", "16h", 0.1331, 0.3223, 0.5234]], "relaxed_in": "r²SCAN+U (U = 1.7 eV on Mn)", "starting_structure": "a calculated one from the Materials Project"}, "ground_state": {"method": "r²SCAN+U", "program": "dft", "energy_above_hull_meV_per_atom": 31, "magnetic_order": "antiferromagnetic"}, "notes_on_the_results": {"notes": ["By the unsettled areas, the line of largest area, at 388 cm⁻¹ and of symmetry B2g, has an efficiency of 7.17 × 10⁻⁹ per cm and steradian, and 12% of the area of all the lines. Together, they have 58.1 × 10⁻⁹ per cm and steradian.", "In the vibration at 388 cm⁻¹, with the largest move of an atom taken as 0.1 Å, the first-order changes of length include −0.08 to +0.08 Å for B–O (1.42 to 1.58 Å long, and changing most at 1.56) and −0.07 to +0.07 Å for Mn–O (2.13 Å long).", "For the three strongest lines by the unsettled areas, the sites with at least 15% of the kinetic energy are: O3 (64%) and B1 (25%) in the B2g line at 388 cm⁻¹; O3 (49%), B2 (22%) and O2 (20%) in the Ag line at 462 cm⁻¹; O2 (69%) and O3 (26%) in the Ag line at 547 cm⁻¹. An element's sites are numbered in the structure's order.", "With a least direct gap of only 2.71 eV in PBEsol, the Raman strengths are rough, and in our test a gap of 1.2 eV gave ZnO the wrong strongest line. They grow fast as a gap narrows, so any error in the gap shows in them, and a laser of 2.33 eV that is near the real gap, or above it, gives other strengths, by resonance.", "A separate calculation of its harmonic spectrum, by frozen waves, found no imaginary mode at its own wavevectors.", "The remaining notes are on the crystal's structure and ground state.", "The crystal lies 31 meV per atom above another structure of this formula, one from the Materials Project in space group Pbca."]}, "run_times": {"this_property": ["r²SCAN+U finite-difference Γ-point phonons with their ground state (48 atoms, 32 k-points, spin-polarised): 10 min on 16 vCPUs (AMD EPYC).", "PBEsol single point, 2 runs (48 atoms, spin-polarised): 10 s (32 k-points) and 13 s (108 k-points) on 16 vCPUs (AMD EPYC).", "PBEsol DFPT Raman tensors and χ⁽²⁾ with their ground state (48 atoms, 48 k-points, 4×4×4 k-mesh for the field's response in a reduced basis, spin-polarised): 51 min on 16 vCPUs (AMD EPYC).", "PBEsol single point with band energies, 2 runs (48 atoms, 108 k-points, spin-polarised): 23 s (bands at 20 k-points) and 34 s (bands at 73 k-points) on 16 vCPUs (AMD EPYC).", "Together these used 17 vCPU-hours."]}}